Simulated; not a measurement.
{"formula": "AgBiSF2", "space_group": "Cmcm", "property": "orbital make-up of the electronic states", "method": {"name": "r²SCAN, with Löwdin's projections of the states", "program": "our DFT code", "known_error": "In our tests on 61 crystals, our DFT code and VASP agreed within 0.05 eV on a centre and 1 point on a share nine times in ten, but another choice of orbitals often changes a share by 10 to 60% of itself, and typically moves a centre by 0.1 eV, or by 0.3 for an early metal's d and 0.7 for a metal's p."}, "notes": ["Our DFT code projects the states on free atoms' orbitals, made orthogonal by Löwdin's method, and our own script averages over energy, so counts and shares are approximate.", "A shell's centre is the mean energy of the middle 80% of its filled states, over all its element's atoms, and its marks are the means around their 10% and 90% points. Its count includes its share of the bonds, so a formally empty shell has one too.", "What a shell has below the lowest energy that is counted, as in the 2s bands of N, O and F, is left out, so its count can be short.", "Energies are from the valence-band top, and states are counted down to −12 eV, or −17 for Bi 6s. A shell may have gaps between its marks, so its centre is a mean and needn't be a level. Weight in a distant band can pull a mark far out, and the centre too.", "The shares of the highest filled and the lowest empty state are means over any states that are degenerate with them. Those within 0.3 eV can differ, since a flatter band nearby can outweigh that state.", "The rest of the states lies in shells that aren't named, such as most elements' outer s, or in no orbital, as between the atoms. Most metals' empty p shells aren't projected on, so their neighbours' counts and shares take in part of that weight.", "These states are calculated without spin–orbit coupling, which would split Bi 6p.", "The remaining notes are on the crystal's structure and ground state.", "r²SCAN puts Cu's and Ag's filled d levels too high, so such a compound's gap is typically 1 to 2 eV too narrow, and can close.", "With spin–orbit coupling a gap in r²SCAN is usually too narrow, so it needn't be nearer the real one than the gap without."], "structure": {"cell": {"a": 3.839, "b": 14.141, "c": 7.263}, "sites": [["Ag", "4a", 0, 0, 0], ["Bi", "4c", 0, 0.2613, 0.25], ["S", "4c", 0, 0.896, 0.25], ["F", "8f", 0, 0.3076, 0.5613]], "relaxed_in": "r²SCAN", "starting_structure": "a calculated one from the Open Quantum Materials Database"}, "values": {"filled_shells": {"Ag 4d": {"electrons_per_atom": 9.8, "centre_eV": -2.73, "lower_mark_eV": -4.0, "upper_mark_eV": -1.4}, "Bi 6s": {"electrons_per_atom": 1.9, "centre_eV": -8.95, "lower_mark_eV": -11.7, "upper_mark_eV": -2.0}, "Bi 6p": {"electrons_per_atom": 1.3, "centre_eV": -3.92, "lower_mark_eV": -5.6, "upper_mark_eV": -0.8}, "S 3p": {"electrons_per_atom": 4.7, "centre_eV": -2.34, "lower_mark_eV": -5.2, "upper_mark_eV": -0.6}, "F 2p": {"electrons_per_atom": 5.6, "centre_eV": -3.84, "lower_mark_eV": -5.4, "upper_mark_eV": -2.4}}, "shares_within_0.3_eV_of_the_valence_band_top_percent": {"S 3p": 38, "Ag 4d": 38, "F 2p": 4, "the rest": 20}, "shares_within_0.3_eV_of_the_conduction_band_bottom_percent": {"Bi 6p": 59, "F 2p": 5, "S 3p": 4, "Ag 4d": 3, "Bi 6s": 1, "the rest": 28}, "shares_of_the_highest_filled_state_percent": {"S 3p": 39, "Ag 4d": 39, "F 2p": 3, "the rest": 19}, "shares_of_the_lowest_empty_state_percent": {"Bi 6p": 58, "Ag 4d": 6, "F 2p": 4, "the rest": 31}}, "ground_state": {"method": "r²SCAN", "program": "our DFT code", "energy_above_hull_meV_per_atom": 52, "magnetic_order": "none"}, "run_times": {"this_property": ["Our DFT code, r²SCAN single point with density of states (10 atoms, 196 k-points, 1,800-point k-mesh for the density of states): 24 s on 16 vCPUs (AMD EPYC)."]}}